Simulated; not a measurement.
{"title": "HF breaking the Si–C back bond of (*CH₂)₂(*O)SiF, on α-cristobalite SiO₂(101) with 4.9 single silanols per nm²", "sort": "cleavage of a back bond", "process": "chemical etching, by neutral molecules or atoms in a vacuum, with no ions, light or solvent", "equation": "(*CH₂)₂(*O)SiF + HF(g) → (*CH₂)(*O)SiF₂ + *CH₃", "notation": "A star marks an atom that is bound to the rest of the solid, a dot a dangling bond, and (g) one molecule or atom in the gas.", "surface": "α-cristobalite SiO₂(101) with 4.9 single silanols per nm². CH₂ took the place of two of the O atoms that bind the reacting atom to the solid. On the reacting Si atom, F took the place of OH.", "molecules": ["HF, hydrogen fluoride"], "series": [{"series": "A molecule breaks one of a surface atom's bonds (the proton's relay: none; the surface: α-cristobalite SiO₂(101) with 4.9 single silanols per nm²; the site: 1; the bond: to *CH₂ (a back bond); the atom's end groups: F; the atom's bonds to the solid: 3; the atom's replaced neighbours: 2 CH₂)", "what_changes": "the etchant", "here": "HF"}, {"series": "A molecule breaks one of a surface atom's bonds (the etchant: HF; the surface: α-cristobalite SiO₂(101) with 4.9 single silanols per nm²; the site: 1; the bond: to *CH₂ (a back bond); the atom's end groups: F; the atom's bonds to the solid: 3; the atom's replaced neighbours: 2 CH₂)", "what_changes": "the proton's relay", "here": "none"}, {"series": "A molecule breaks one of a surface atom's bonds (the etchant: HF; the proton's relay: none; the surface: α-cristobalite SiO₂(101) with 4.9 single silanols per nm²; the site: 1; the atom's end groups: F; the atom's bonds to the solid: 3; the atom's replaced neighbours: 2 CH₂; the kind of bond: one to the solid)", "what_changes": "the bond", "here": "to *CH₂ (a back bond)"}, {"series": "A molecule breaks one of a surface atom's bonds (the etchant: HF; the proton's relay: none; the surface: α-cristobalite SiO₂(101) with 4.9 single silanols per nm²; the site: 1; the atom's end groups: F; the atom's bonds to the solid: 3; the kind of bond: one to the solid)", "what_changes": "the atom's replaced neighbours, and where an atom has unlike bonds the one that breaks", "here": "2 CH₂, bond to *CH₂ (a back bond)"}], "method": {"slab": "The slab was cut from the bulk crystal, with two sheets of tetrahedra. Its lowest layers are held at the bulk's places, and their cut bonds are capped with H. Its top was annealed with the learned potential PET-MAD-S 1.6, and r²SCAN+rVV10 then chose among several forms. For this record DFT relaxed all but the 40 held atoms of the slab's 115 (Si₃₂C₂H₁₉O₆₁F), in a periodic cell of 12.86 by 12.86 Å at 99° (1.63 nm²) that is 22.5 Å high.", "dft": "Plane-wave PAW DFT, with a cutoff of 570 eV (around which the plane waves fade out), the Γ point alone, Gaussian smearing of 0.01 eV and a dipole correction. Each gas is one molecule in a box, at the same cutoff. Structures were converged on r²SCAN+rVV10's own forces, to 0.03 eV/Å unless a doubt says otherwise, by our optimiser, in which a learned potential only chooses the next point. Each energy is then a single point with a search for lower electronic states, magnetic ones included. The values in HSE06-D3(BJ), rev-vdW-DF2, RPBE and ωB97M-V are such single points on r²SCAN+rVV10's structures, and not those methods' own minima or saddles. RPBE has no dispersion term, so can put a state that dispersion binds, as it does a large adsorbed molecule, far too high.", "search": "Paths were searched with the potential PET-MAD (PET-MAD-S 1.6, learned from r²SCAN without spin), with D3(BJ) added. From 2 choices of reacting atoms it relaxed 220 poses with the bonds half made, tried to climb from 28 of them to saddles, and drove the bonds from 16 other starts, and found 35 paths, repeats included. 7 of the lowest paths were then tried in DFT. The record gives one that runs downhill from the gas if there is one, and otherwise the lowest, preferring those without side reactions. Each saddle has a negative curvature in DFT, and was followed down on both sides. A lower path, or another reaction altogether, may exist. Any barrier between the gas and the path's start wasn't searched for in DFT. Beside those counts, a second search from 40 new starts, with another learned potential, offered DFT no further path. The lowest product was also sought by a second search, from new starts.", "clusters": "A value “on a cluster” is the slab's in ωB97M-V, plus the named method's less ωB97M-V's on C2H10F2OSi2, which is cut from each structure around the reacting atoms, with H on its 5 cut bonds. A gas is its own cluster. Those runs are the DFT code's, all-electron and scalar-relativistic, with the functionals in x2c-TZVPPall with added diffuse functions, and with no counterpoise correction. CCSD(T) is on restricted Hartree–Fock orbitals, with a frozen core and frozen natural orbitals, in x2c-TZVPPall, and MP2 adds the step to x2c-QZVPPall with diffuse functions, without extrapolating. Whatever the cluster leaves out, such as most of a molecule's binding by dispersion, stays the hybrid's. As a test of the cut, the change from r²SCAN+rVV10 to ωB97M-V in the barrier differs by 0.03 eV between cluster and slab, or 1% of that value.", "zero_point_terms": "They are harmonic, from the vibrations of 12 atoms at and around the reacting bonds, with all the others held.", "warnings": "The optimiser's points go through the program's interface for dynamics, which can warn of a trajectory's energy whenever the search jumps to an unrelated structure. A real change of electronic state at a given structure shows against its single point, and is then listed as a doubt."}, "known_errors": ["Where 17 saddles from the same search were set against experiments, mostly for small molecules on silicon and metals, r²SCAN+rVV10's energy from the gas was off by 0.38 eV on average (70% of their mean size), and too low in 16. Against seven measured activation energies of eliminations from silanes, halodisilanes and germanes in the gas, r²SCAN+rVV10 with zero-point terms was off by 0.18 eV on average (8%), and missed our mark on the changes between like reactions (0.28 eV off, or about 100% of their mean size). On those molecules ωB97M-V (7%) and CCSD(T) (5%) met our marks. The highest step of one atom's removal didn't predict the measured activation energies of eight whole etches of Si and SiO₂, and missed our mark. Three of those, all by halogens or their atoms, had a stage for which no path to a stable product was found, and the other five were off by 0.8 eV on average (about 80%).", "In a random 44 steps with a whole barrier, a harder search from another seed moved that by a mean 0.04 eV (3%), and lowered no highest saddle by over 0.05 eV, but in two it found only a barrier 0.3 or 0.5 eV (5 or 48%) higher. Of eight with a partial or stray path, it lowered one by 1.05 eV (75% of those barriers' mean). Of 11 with no barrier, it gave a saddle in one. ", "Energies are electronic ones, extrapolated to no smearing, with no zero-point, thermal or entropy terms and no spin–orbit coupling. They hold for this slab and coverage, and the slab's size wasn't varied for this case."], "reacting_bonds": {"mechanism_searched": "The reacting Si atom gains F, and the C atom from which it parts gains H.", "site_and_mechanism": "directly", "bonds_to_form": ["Si81–F116", "C85–H117"], "bonds_to_break": ["F116–H117", "Si81–C85"]}, "outcome": "One saddle was found on the path.", "values": [{"quantity": "barrier", "definition": "The energy of the saddle less that of the adsorbed complex. The path itself starts 0.31 eV above the latter, and no barrier between those two was calculated.", "eV": {"r²SCAN+rVV10": 2.17, "CCSD(T) on a cluster": 2.45, "HSE06-D3(BJ)": 2.31, "rev-vdW-DF2": 2.19, "RPBE": 2.3, "ωB97M-V": 2.33}, "agreement": "The slab's 4 methods with dispersion span 0.16 eV, or 7% of r²SCAN+rVV10's value.", "zero_point_term_to_add_eV": {"r²SCAN+rVV10": -0.1}}, {"quantity": "saddle's energy from the gas", "definition": "The energy of the saddle less that of the reactants apart. It's negative where the saddle lies below the gas's level.", "eV": {"r²SCAN+rVV10": 1.48, "CCSD(T) on a cluster": 1.83, "HSE06-D3(BJ)": 1.68, "rev-vdW-DF2": 1.56, "RPBE": 1.94, "ωB97M-V": 1.71}, "agreement": "The slab's 4 methods with dispersion agree on the sign, and span 0.23 eV, or 16% of r²SCAN+rVV10's value. RPBE, without dispersion, has the same sign as r²SCAN+rVV10.", "zero_point_term_to_add_eV": {"r²SCAN+rVV10": -0.03}}, {"quantity": "reverse barrier", "definition": "The energy of the saddle less that of the path's end.", "eV": {"r²SCAN+rVV10": 2.55, "CCSD(T) on a cluster": 2.83, "HSE06-D3(BJ)": 2.52, "rev-vdW-DF2": 2.38, "RPBE": 2.22, "ωB97M-V": 2.68}, "agreement": "The slab's 4 methods with dispersion span 0.30 eV, or 12% of r²SCAN+rVV10's value.", "zero_point_term_to_add_eV": {"r²SCAN+rVV10": -0.15}}, {"quantity": "adsorption energy", "definition": "The energy of the adsorbed complex less that of the reactants apart. It's negative where the gas binds, before it reacts. Only places near the reacting sites were searched.", "eV": {"r²SCAN+rVV10": -0.69, "CCSD(T) on a cluster": -0.61, "HSE06-D3(BJ)": -0.63, "rev-vdW-DF2": -0.62, "RPBE": -0.36, "ωB97M-V": -0.62}, "agreement": "The slab's 4 methods with dispersion agree on the sign, and span 0.07 eV, or 10% of r²SCAN+rVV10's value. RPBE, without dispersion, has the same sign as r²SCAN+rVV10.", "zero_point_term_to_add_eV": {"r²SCAN+rVV10": 0.08}}, {"quantity": "reaction energy", "definition": "The energy of the path's end less that of the reactants apart. It's negative where the step releases energy. The product is the minimum in which this path ends, and may not be the lowest.", "eV": {"r²SCAN+rVV10": -1.07, "CCSD(T) on a cluster": -0.99, "HSE06-D3(BJ)": -0.84, "rev-vdW-DF2": -0.81, "RPBE": -0.28, "ωB97M-V": -0.97}, "agreement": "The slab's 4 methods with dispersion agree on the sign, and span 0.26 eV, or 24% of r²SCAN+rVV10's value. RPBE, without dispersion, has the same sign as r²SCAN+rVV10.", "zero_point_term_to_add_eV": {"r²SCAN+rVV10": 0.12}}], "rate_constants": {"about": "log₁₀ of rates in s⁻¹ over one saddle at one site, by harmonic transition-state theory. Each takes its method's energies, and r²SCAN+rVV10's quantum vibrations of the atoms that the zero-point terms cover, with those under 50 cm⁻¹ raised to that. The spread is that of the methods with dispersion. It isn't the whole error, since tunnelling, other paths, anharmonic motion and the other atoms' entropy are left out. None is given where a barrier is too low for the theory, or from a molecule that the method binds by under 3kT. They haven't been checked against measurements, and aren't rates of growth or etching.", "tables": [{"of": "From the gas over the saddle. It's for a free site and an ideal gas at 1 Torr, and holds while adsorbed molecules mostly desorb again. None is given where they would mostly fill the site.", "rates": [{"celsius": 25, "log10_per_second": {"r²SCAN+rVV10": null, "CCSD(T) on a cluster": -27.8, "HSE06-D3(BJ)": -25.2, "rev-vdW-DF2": -23.2, "RPBE": -29.6, "ωB97M-V": -25.6}}, {"celsius": 250, "log10_per_second": {"r²SCAN+rVV10": -11.4, "CCSD(T) on a cluster": -14.8, "HSE06-D3(BJ)": -13.3, "rev-vdW-DF2": -12.2, "RPBE": -15.9, "ωB97M-V": -13.6}, "spread_in_decades": 3.4}, {"celsius": 600, "log10_per_second": {"r²SCAN+rVV10": -5.8, "CCSD(T) on a cluster": -7.9, "HSE06-D3(BJ)": -7.0, "rev-vdW-DF2": -6.3, "RPBE": -8.5, "ωB97M-V": -7.1}, "spread_in_decades": 2.1}]}, {"of": "From the adsorbed complex over the saddle. The molecule can desorb instead, so this doesn't rank gases by how readily they react.", "rates": [{"celsius": 25, "log10_per_second": {"r²SCAN+rVV10": -22.8, "CCSD(T) on a cluster": -27.5, "HSE06-D3(BJ)": -25.1, "rev-vdW-DF2": -23.1, "RPBE": -25.0, "ωB97M-V": -25.5}, "spread_in_decades": 4.7}, {"celsius": 250, "log10_per_second": {"r²SCAN+rVV10": -7.8, "CCSD(T) on a cluster": -10.5, "HSE06-D3(BJ)": -9.1, "rev-vdW-DF2": -7.9, "RPBE": -9.1, "ωB97M-V": -9.4}, "spread_in_decades": 2.7}, {"celsius": 600, "log10_per_second": {"r²SCAN+rVV10": 0.2, "CCSD(T) on a cluster": -1.4, "HSE06-D3(BJ)": -0.6, "rev-vdW-DF2": 0.1, "RPBE": -0.6, "ωB97M-V": -0.8}, "spread_in_decades": 1.6}]}, {"of": "Backwards from the path's end over the saddle.", "rates": [{"celsius": 25, "log10_per_second": {"r²SCAN+rVV10": -28.2, "CCSD(T) on a cluster": -32.9, "HSE06-D3(BJ)": -27.8, "rev-vdW-DF2": -25.3, "RPBE": -22.7, "ωB97M-V": -30.4}, "spread_in_decades": 7.6}, {"celsius": 250, "log10_per_second": {"r²SCAN+rVV10": -10.7, "CCSD(T) on a cluster": -13.4, "HSE06-D3(BJ)": -10.4, "rev-vdW-DF2": -9.0, "RPBE": -7.5, "ωB97M-V": -12.0}, "spread_in_decades": 4.4}, {"celsius": 600, "log10_per_second": {"r²SCAN+rVV10": -1.4, "CCSD(T) on a cluster": -2.9, "HSE06-D3(BJ)": -1.2, "rev-vdW-DF2": -0.3, "RPBE": 0.5, "ωB97M-V": -2.1}, "spread_in_decades": 2.6}]}]}, "notes": ["A separate search over sites and conformers found no product of this equation alone that lies more than 0.05 eV below this path's."], "states": {"about": "All of these are r²SCAN+rVV10's, unless a key names another method. An atom's number is its place in the cell, and a bonded neighbour is any atom within about 1.3 times the sum of the covalent radii, which at a saddle can be a mere contact. Energies count from the surface before the step, with any arriving gas far away. An imaginary wavenumber is from DFT's curvature along a direction that the optimiser's model gave, so its size is a lower limit. Stiff vibrations are the harmonic ones above 1300 cm⁻¹, of the atoms around the reacting bonds alone. A slab's gap and edges are those of the whole thin slab at its k-points, surface states and underside included, so they aren't the material's own. Where a molecule has no bound empty level, its LUMO is a state of its box. The dipole is the whole cell's, and is positive where its positive end is on top.", "in_order": [{"state": "the surface before the step", "is": "a minimum", "lengths_Å": {"Si81–C85": 1.84}, "stiff_vibrations_per_cm": [1378, 1391, 3026, 3029, 3079, 3083], "bonded_neighbours_Å": {"Si81": "F115 1.60, O57 1.63, C78 1.83, C85 1.84", "C85": "H112 1.09, H111 1.10, Si81 1.84, Si61 1.85"}, "bader_charges_e": {"Si81": 3.18, "C85": -1.54}, "gap_eV": {"r²SCAN+rVV10": 6.31, "HSE06-D3(BJ)": 7.14}, "band_edges_from_the_vacuum_eV": {"r²SCAN+rVV10": {"highest_filled": -7.69, "lowest_empty": -1.39}, "HSE06-D3(BJ)": {"highest_filled": -8.39, "lowest_empty": -1.24}}, "dipole_e_Å": 0.1, "angles_deg": {"Si81–C85–Si61": 121}}, {"state": "the arriving gas", "is": "a molecule of HF", "lengths_Å": {"F116–H117": 0.92}, "stiff_vibrations_per_cm": [4095], "bonded_neighbours_Å": {"F116": "H117 0.92", "H117": "F116 0.92"}, "bader_charges_e": {"F116": -0.72, "H117": 0.72}, "homo_lumo_gap_eV": {"r²SCAN+rVV10": 9.73, "HSE06-D3(BJ)": 10.74}}, {"state": "the adsorbed complex", "is": "a minimum off the path, the lowest that was found with the gas whole, which may lie at another site", "energy_eV": -0.69, "lengths_Å": {"F116–H117": 0.95, "H117–O97": 1.68, "F116–H102": 1.85}, "stiff_vibrations_per_cm": [1375, 1390, 3023, 3030, 3081, 3082, 3456], "bonded_neighbours_Å": {"O97": "H101 0.97, Si73 1.64", "H102": "O98 0.97", "F116": "H117 0.95", "H117": "F116 0.95"}, "bader_charges_e": {"O97": -1.44, "H102": 0.65, "F116": -0.77, "H117": 0.75, "sum over the atoms from the gas": -0.03}, "gap_eV": {"r²SCAN+rVV10": 6.32, "HSE06-D3(BJ)": 7.19}, "dipole_e_Å": -0.07}, {"state": "the path's start", "is": "a minimum", "energy_eV": -0.38, "lengths_Å": {"Si81–F116": 3.77, "C85–H117": 3.23, "F116–H117": 0.94, "Si81–C85": 1.83}}, {"state": "the saddle", "is": "a saddle", "energy_eV": 1.48, "lengths_Å": {"Si81–F116": 1.92, "C85–H117": 1.38, "F116–H117": 1.15, "Si81–C85": 2.09}, "angles_deg": {"H117–F116–Si81": 71, "C85–Si81–F116": 75, "F116–H117–C85": 152, "Si81–C85–H117": 62}, "imaginary_wavenumber_per_cm": 857, "stiff_vibrations_per_cm": [1378, 1392, 1673, 2888, 3030, 3072, 3094], "bonded_neighbours_Å": {"Si81": "O57 1.61, F115 1.64, F116 1.92, C78 1.85, C85 2.09, H117 1.88", "C85": "H111 1.09, H112 1.11, H117 1.38, Si61 1.87, Si81 2.09", "F116": "H117 1.15, Si81 1.92", "H117": "F116 1.15, C85 1.38, Si81 1.88"}, "bader_charges_e": {"Si81": 3.18, "C85": -1.4, "F116": -0.79, "H117": 0.56, "sum over the atoms from the gas": -0.23}, "gap_eV": {"r²SCAN+rVV10": 6.34, "HSE06-D3(BJ)": 7.16}, "dipole_e_Å": 0.04}, {"state": "the path's end", "is": "a minimum", "energy_eV": -1.07, "lengths_Å": {"Si81–F116": 1.58, "C85–H117": 1.08, "F116–H117": 2.03, "Si81–C85": 3.51}, "bonded_neighbours_Å": {"Si81": "F116 1.58, F115 1.60, O57 1.60, C78 1.82", "C85": "H117 1.08, H111 1.09, H112 1.10, Si61 1.83", "F116": "Si81 1.58", "H117": "C85 1.08"}, "bader_charges_e": {"Si81": 3.27, "C85": -0.81, "F116": -0.87, "H117": 0.06, "sum over the atoms from the gas": -0.81}, "gap_eV": {"r²SCAN+rVV10": 6.43, "HSE06-D3(BJ)": 7.38}, "dipole_e_Å": 0.1}]}, "structures": {"about": "Positions in Å of the reacting groups and the atoms that hold them, with the vacuum along +z. The minima and saddles are r²SCAN+rVV10's. The slab is periodic in its plane, so two bonded atoms may be printed a cell apart.", "the path's start": "O57 5.26 11.02 11.65; Si61 7.52 14.03 11.83; C78 3.75 13.23 12.68; Si81 5.17 12.10 12.85; C85 6.70 13.06 13.18; H111 6.45 13.76 13.99; H112 7.47 12.38 13.57; F115 4.92 11.17 14.18; F116 6.94 10.21 15.59; H117 6.20 10.50 15.09", "the saddle": "O57 5.36 11.07 11.74; Si61 7.47 14.05 11.83; C78 3.92 13.40 12.55; Si81 5.03 11.99 13.02; C85 6.63 13.30 13.33; H111 6.10 14.08 13.88; H112 7.56 13.17 13.93; F115 3.88 11.17 13.86; F116 6.13 11.12 14.33; H117 6.64 12.08 13.98", "the path's end": "O57 5.13 10.76 11.75; Si61 7.64 14.34 11.75; C78 3.79 13.01 12.67; Si81 4.60 11.44 13.10; C85 7.00 13.98 13.43; H111 6.00 14.33 13.68; H112 7.70 14.55 14.06; F115 3.64 10.42 13.88; F116 5.74 11.53 14.20; H117 7.12 12.94 13.71"}, "run_times": ["relaxations with the learned potential PET-MAD and D3(BJ) (115 atoms): 60 s on 8 vCPUs (AMD EPYC).", "r²SCAN+rVV10 relaxation, with the learned potential PET-MAD choosing the steps, 10 runs (115 to 117 atoms): 34 to 218 s each on 16 vCPUs (AMD EPYC, Intel Xeon).", "r²SCAN+rVV10 single point, with a search for lower electronic states, 13 runs (115 to 117 atoms): 46 to 146 s each on 16 vCPUs (AMD EPYC, Intel Xeon, Intel Xeon 6975P-C).", "search for the step's paths with the learned potential PET-MAD and D3(BJ) (117 atoms): 3,093 s on 16 vCPUs (Intel Xeon).", "starts for a second search with the learned potential PET-MAD and D3(BJ) (117 atoms): 258 s on 8 vCPUs (Intel Xeon).", "searches for saddles and their ends with a learned potential, and not DFT (117 atoms): 32 s on one shared H100.", "r²SCAN+rVV10 relaxation of a molecule in the DFT code, with the learned potential PET-MAD choosing the steps (2 atoms): 11 s on 8 vCPUs (AMD EPYC).", "r²SCAN+rVV10 single point of a molecule in the DFT code, with a search for lower electronic states (2 atoms): 17 s on 8 vCPUs (AMD EPYC).", "r²SCAN+rVV10 search for saddles and their ends in the DFT code, with the learned potential PET-MAD choosing the steps (117 atoms): 1,829 s on 16 vCPUs (Intel Xeon).", "search for the lowest product with the learned potential PET-MAD and D3(BJ) (117 atoms): 320 s on 16 vCPUs (Intel Xeon).", "first guesses at the step's saddles with the learned potential PET-MAD and D3(BJ) (117 atoms): 247 s on 16 vCPUs (Intel Xeon).", "relaxations with a learned potential, and not DFT (117 atoms): 67 s on one shared H100.", "checks of the proposed structures with the learned potential PET-MAD and D3(BJ) (117 atoms): 25 s on 8 vCPUs (Intel Xeon).", "rev-vdW-DF2 single point of a molecule in the DFT code, with a search for lower electronic states (2 atoms): 9 s on 8 vCPUs (AMD EPYC).", "RPBE single point of a molecule in the DFT code, with a search for lower electronic states (2 atoms): 6 s on 8 vCPUs (AMD EPYC).", "HSE06-D3(BJ) single point of a molecule in the DFT code, with a search for lower electronic states (2 atoms): 12 s on 8 vCPUs (AMD EPYC).", "ωB97M-V single point of a molecule in the DFT code, with a search for lower electronic states (2 atoms): 30 s on 8 vCPUs (AMD EPYC).", "rev-vdW-DF2 single point, with a search for lower electronic states (115 atoms): 42 s on 16 vCPUs (AMD EPYC).", "RPBE single point, with a search for lower electronic states (115 atoms): 24 s on 16 vCPUs (AMD EPYC).", "HSE06-D3(BJ) single point, with a search for lower electronic states (115 atoms): 193 s on 16 vCPUs (AMD EPYC).", "ωB97M-V single point, with a search for lower electronic states (115 atoms): 487 s on 16 vCPUs (AMD EPYC).", "rev-vdW-DF2 single points on 3 structures in the DFT code, with a search for lower electronic states (117 atoms): 302 s on 16 vCPUs (Intel Xeon).", "RPBE single points on 3 structures in the DFT code, with a search for lower electronic states (117 atoms): 120 s on 16 vCPUs (Intel Xeon).", "HSE06-D3(BJ) single points on 3 structures in the DFT code, with a search for lower electronic states (117 atoms): 780 s on 16 vCPUs (Intel Xeon).", "ωB97M-V single points on 3 structures in the DFT code, with a search for lower electronic states (117 atoms): 1,551 s on 16 vCPUs (AMD EPYC).", "r²SCAN+rVV10 force constants by finite differences in the DFT code, 4 runs (115 to 117 atoms): 446 to 1,288 s each on 16 vCPUs (AMD EPYC, Intel Xeon).", "r²SCAN+rVV10 force constants by finite differences in the DFT code (2 atoms): 25 s on 8 vCPUs (AMD EPYC).", "single points of a molecule or a capped cluster in HSE06-D3(BJ), ωB97M-V, r²SCAN+rVV10, in a triple-zeta basis, in the DFT code, 5 runs (2 to 17 atoms): 3 to 40 s each on 8 vCPUs (AMD EPYC, Intel Xeon).", "CCSD(T) of a molecule or a capped cluster in a triple-zeta basis, with MP2 in a quadruple-zeta one, in the DFT code, 4 runs (15 to 17 atoms): 39 to 197 s each on 16 vCPUs (AMD EPYC, Intel Xeon).", "CCSD(T) of a molecule or a capped cluster in a triple-zeta basis, with MP2 in a quadruple-zeta one, in the DFT code (2 atoms): 4 s on 8 vCPUs (AMD EPYC)."]}